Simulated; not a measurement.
{"formula": "Ca3Pt2Zn2As4", "space_group": "P-3m1", "property": "optical response and colour of a metal", "method": {"name": "r²SCAN", "program": "dft", "known_error": "In our tests on 21 metals, its reflectance near 633 nm missed the measured one by 4 percentage points in the median, but by 19 to 28 in copper, TiN and AuAl₂, and in an earlier test by 38 in VN."}, "notes": ["The spectrum is that of independent particles, without local fields or spin–orbit coupling. The free electrons' damping isn't calculated, but taken as 0.1 eV. The transitions between bands are smeared by 0.1 eV, and their lifetimes, which would smooth peaks and dips, are left out.", "A reflectance is a flat surface's at normal incidence, and the colour is that of its mirror reflection in daylight. They and ε are means over polarisations. The film is free-standing and has that mean ε, and the sunlight is AM1.5G. The sphere is far smaller than the wavelength, and a value for a range is a mean over photon energy. The dip is the lowest clear local minimum from 390 to 750 nm, and its place is only rough.", "The lowest plasmon is taken as the first energy at which ε₁ rises through zero with an ε₂ under 2, or under 5 if that zero is sharp. The strongest peak of energy loss can lie far higher. Over 8 eV ε₁ often grazes zero, so the plasmon can be many eV wide, and another zero could have counted. Its energy hasn't been tested against measurement."], "values": {"unscreened_plasma_energy_of_free_electrons_eV": 3.71, "least_unscreened_plasma_energy_over_polarisations_eV": 0.47, "polarisation_of_plasmon_and_onset": "across c", "lowest_plasmon_eV": 14.62, "interband_onset_eV": null, "reflectance_percent": {"450 nm": 34, "550 nm": 29, "633 nm": 37, "650 nm": 40}, "permittivity_at_633_nm": {"ε1": 3.3, "ε2": 7.2}, "dip_in_reflectance": {"wavelength_nm": 560, "reflectance_percent": 29}, "interband_ε2": {"0.5 eV": 3.0, "0.75 eV": 2.6, "1 eV": 2.6, "1.25 eV": 7.8, "1.5 eV": 11, "2 eV": 6.4, "3 eV": 12, "5 eV": 7.5}, "colour_CIELAB": {"L*": 62, "a*": 8, "b*": -5, "C*": 9}, "sunlight_absorbed_by_an_opaque_piece_percent": 60, "daylight_through_a_10_nm_film_percent": 55, "width_of_hyperbolic_range_eV": 0.44, "absorption_of_a_small_sphere_in_water_um2_per_um3": {"400 to 700 nm": 13, "700 to 1350 nm": 7.2}, "mean_interband_ε2_from_800_to_2500_nm": 5.1}, "structure": {"cell": {"a": 4.187, "c": 15.412}, "sites": [["Ca", "1a", 0, 0, 0], ["Ca", "2c", 0, 0, 0.2734], ["Pt", "2d", "1/3", "2/3", 0.1351], ["Zn", "2d", "1/3", "2/3", 0.5594], ["As", "2d", "1/3", "2/3", 0.3919], ["As", "2d", "1/3", "2/3", 0.8602]], "relaxed_in": "r²SCAN", "starting_structure": "a calculated one, made by putting other elements into a structure from the Materials Project or the Crystallography Open Database and relaxing it with the learned potential PET-OMat"}, "ground_state": {"method": "r²SCAN", "program": "dft", "energy_above_hull_meV_per_atom": 30, "magnetic_order": "none"}, "notes_on_the_results": {"notes": ["The free electrons' plasma energy is 3.71 eV (4.5 across c and 0.5 along c). The plasmon is given for light polarised across c, where the crystal conducts best. That polarisation's ε₁ first rises through zero at 1.03 eV, but with an ε₂ of 5.9 that is too damped to count as a plasmon. The lowest zero that is sharp, or has little loss, is the plasmon at 14.62 eV. By axis, the lowest plasmons are: none under 8 eV (a zero at 1.03 eV is too damped) across c and 7.14 eV (a zero at 0.44 eV is too damped) along c.", "Up to 8 eV, the mean ε₂ of the transitions between bands has local peaks of 11 at 1.6 eV, 12 at 3.0 eV, 14 at 3.8 eV and 9.2 at 5.4 eV. For light polarised across c, the ε₂ of the transitions between bands is already over 1 at 0.3 eV, the lowest energy that is looked at, so no onset is given. A clear window, in which it stays under 1 just above the plasmon, is looked for only where the plasmon lies under 5 eV.", "At 633 nm, by axis, ε is −0.52 + 8.3i across c and 11 + 4.8i along c. Depending on the polarisation, it reflects 41% across c and 31% along c, a contrast of 9 points by the unrounded values.", "Between 0.5 and 5 eV, a small sphere of it in water absorbs with its most prominent peak at 0.98 eV, where its cross-section for each volume is 13 μm² per μm³ and ε is −3.3 + 5.4i for the polarisation that absorbs most. By 5 eV that cross-section has risen further, to 51. The sphere's plasmon needs ε₁ near −3.5 and a small ε₂.", "From 0.50 eV to 0.94 eV the crystal is hyperbolic: ε₁ is negative for one polarisation and positive for another, and in both larger in size than ε₂. The loss matters least at 0.54 eV, where ε is −54 + 16i across c and 5.0 + 1.4i along c. Its lower end is set by the positive ε₁, and just beyond it ε is 2.5 + 2.7i along c. Its upper end is set by the negative ε₁, and just beyond it ε is −5.3 + 5.3i across c."]}, "run_times": {"this_property": ["r²SCAN single point with independent-particle optics (11 atoms, 324 k-points, 168 bands, k·p interpolation between the k-points): 2.4 min on 4 vCPUs (AMD EPYC)."]}}